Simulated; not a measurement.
{"material": "amorphous As₃₅Sb₃₁Se₂₁Te₁₃", "nominal_atomic_percent": {"As": 35.0, "Sb": 31.0, "Se": 21.0, "Te": 13.0}, "how_its_cells_were_made": "A learned potential (a NEP) cooled 6 melts of about 100 atoms (starting temperature 1200 K) at 0.7 K/ps, under 0.3 GPa, and another, PET-MAD, annealed them. VASP, in r²SCAN+rVV10 without spin, then relaxed each glass's atoms and volume at 0 K. The melts were cooled under a load, which was chosen to bring six trial glasses near their measured densities. So fast a quench leaves more disorder than a real glass has, and the composition may really crystallise or unmix.", "cell": "Number 2 of 6. One cell's values scatter about the glass's.", "atoms_in_the_cell": {"As": 35, "Sb": 31, "Se": 21, "Te": 13}, "structure": {"method": "A learned potential's quench, last relaxed in r²SCAN+rVV10 by our DFT code.", "cubic_cell_side_angstrom": 14.406, "positions_angstrom": {"As": [[0.38, 7.83, 2.18], [9.96, 1.53, 3.94], [7.12, 1.93, 7.47], [1.28, 2.79, 2.02], [14.07, 4.14, 0.76], [3.2, 10.75, 8.61], [8.48, 10.44, 8.11], [5.32, 10.0, 11.56], [9.51, 5.86, 4.22], [11.43, 2.82, 2.39], [13.08, 2.49, 13.55], [11.77, 4.9, 3.67], [1.63, 11.77, 1.4], [0.71, 9.99, 5.46], [3.31, 2.08, 12.48], [5.97, 5.85, 3.47], [2.73, 8.37, 2.89], [0.24, 11.54, 3.53], [2.91, 10.44, 12.05], [2.85, 3.94, 10.91], [7.87, 2.89, 4.16], [8.09, 4.78, 2.53], [8.09, 3.94, 6.38], [3.2, 9.91, 1.04], [5.15, 9.35, 9.18], [8.93, 13.52, 12.72], [12.09, 6.36, 1.67], [6.71, 0.53, 5.4], [0.35, 13.26, 11.97], [13.32, 9.87, 2.3], [13.93, 11.09, 0.23], [2.32, 8.58, 13.55], [14.29, 8.99, 13.39], [5.48, 7.65, 12.25], [1.89, 9.27, 10.13]], "Sb": [[13.73, 11.33, 7.72], [10.7, 4.91, 14.29], [4.48, 4.45, 13.02], [6.62, 8.03, 6.34], [0.69, 0.68, 13.97], [5.37, 1.14, 10.98], [0.77, 4.02, 8.23], [10.2, 9.28, 14.1], [10.74, 5.09, 8.07], [8.59, 6.89, 0.11], [8.07, 7.05, 11.65], [4.03, 12.33, 4.47], [10.04, 12.0, 2.61], [9.36, 12.45, 6.54], [13.65, 1.5, 3.28], [7.65, 2.27, 14.17], [13.99, 10.31, 11.0], [12.39, 14.28, 11.33], [13.99, 4.26, 11.72], [4.16, 0.01, 1.25], [4.47, 2.0, 4.81], [10.29, 10.96, 10.02], [13.5, 0.88, 6.95], [3.82, 6.19, 1.71], [14.34, 7.44, 4.8], [9.62, 1.25, 8.37], [3.99, 6.91, 9.57], [10.41, 8.08, 3.02], [3.23, 9.53, 6.21], [5.75, 5.25, 6.42], [1.88, 0.27, 10.16]], "Se": [[9.54, 1.43, 12.56], [6.86, 3.86, 12.14], [5.76, 12.85, 2.6], [11.18, 12.57, 12.89], [13.26, 5.8, 8.39], [8.72, 9.65, 11.94], [9.09, 8.34, 7.08], [13.76, 2.08, 9.31], [6.74, 8.09, 3.68], [12.02, 13.19, 8.93], [8.35, 11.29, 4.46], [2.74, 0.17, 3.98], [6.32, 5.89, 9.0], [6.11, 0.18, 13.69], [13.32, 14.16, 1.35], [9.94, 3.38, 9.92], [1.17, 5.26, 13.62], [11.89, 8.09, 5.19], [0.71, 2.74, 5.98], [8.5, 10.85, 0.88], [4.06, 13.31, 10.62]], "Te": [[5.4, 13.08, 6.8], [8.92, 0.11, 1.95], [8.09, 13.3, 10.21], [12.13, 8.8, 9.39], [5.05, 2.57, 2.07], [1.37, 13.44, 7.51], [2.62, 6.88, 7.06], [4.04, 2.79, 8.86], [12.04, 12.07, 5.55], [11.22, 2.87, 6.41], [1.96, 4.76, 3.62], [11.79, 6.05, 11.98], [5.81, 8.29, 0.33]]}}, "density": {"method": "The volume that VASP's r²SCAN+rVV10 gave after the learned potential's quench.", "known_error": "It was about 4% under the measured density in 32 chalcogenide glasses and films.", "g_per_cm3": 5.4}, "thermal_conductivity": {"method": "Calculated by the harmonic theory of Allen and Feldman, in r²SCAN+rVV10 without spin, by our plane-wave PAW DFT code. That relaxed the cell's atoms again at its volume, to 0.003 eV/Å, and found its force constants by perturbation theory, at 300 eV and Γ. They were interpolated to 4×4×4 wavevectors, with the long-ranged forces of the Born charges. A mode's diffusivity sums its couplings to the others by the heat flux, and we gave that sum's delta function a Gaussian's standard deviation of 0.35 meV, which is four spacings of the lower half of the modes. The modes have Bose–Einstein statistics, and the structure is frozen at every temperature. Anharmonicity, the long free paths of sound waves, any electrons' heat and a film's interfaces are left out.", "known_error": "It usually reads low, and it failed its check on changes. For about 35 chalcogenide glasses and films at room temperature, it gave a median of about 0.75 of the measured value, and 0.6 to 1.15 for eight in ten. Most bulk selenides read about 0.7, as did Ge₂Sb₂Te₅, the best-measured film, while one laboratory's films and two Te-rich glasses mostly read high. It followed the changes among bulk Ge–Ga–Se glasses, but among like tellurides it did worse than assuming none. Other temperatures are unchecked, and many such glasses soften or crystallise below 600 K.", "at_300_k_w_per_m_k": 0.147, "along_x_y_and_z_at_300_k_w_per_m_k": [0.152, 0.133, 0.157], "by_temperature_w_per_m_k": {"100 K": 0.136, "150 K": 0.142, "200 K": 0.145, "250 K": 0.147, "300 K": 0.147, "400 K": 0.148, "500 K": 0.148, "600 K": 0.149}}, "dielectric_response": {"method": "Perturbation theory in r²SCAN+rVV10 by our DFT code, on one shifted k-point, with the ions' part from the harmonic modes at Γ. One soft mode can dominate that part in a cell.", "known_error": "These weren't checked against measurements, and defect levels in a quenched cell's gap can inflate them. In 99 chalcogenide cells the electronic constant was a median 6% above that of a method in VASP, and the static one 9%. In this cell, the program warned that the k-points may be too few for this response.", "electronic_dielectric_constant": 17.1, "static_dielectric_constant": 28.4, "mean_born_charges_e": {"As": 0.03, "Sb": 2.34, "Se": -2.18, "Te": -2.14}}, "run_times": ["r²SCAN+rVV10 relaxation, perturbation theory with a field and Allen–Feldman sums in our DFT code (100 atoms): 770 s on 16 vCPUs (AMD EPYC)."]}